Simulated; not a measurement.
{"formula": "AcSbOS2", "space_group": "P4/nmm", "property": "orbital make-up of the electronic states", "method": {"name": "r²SCAN+rVV10, with Löwdin's projections of the states", "program": "our DFT code", "known_error": "In our tests on 61 crystals, our DFT code and VASP agreed within 0.05 eV on a centre and 1 point on a share nine times in ten, but another choice of orbitals often changes a share by 10 to 60% of itself, and typically moves a centre by 0.1 eV, or by 0.3 for an early metal's d and 0.7 for a metal's p."}, "notes": ["Our DFT code projects the states on free atoms' orbitals, made orthogonal by Löwdin's method, and our own script averages over energy, so counts and shares are approximate.", "A shell's centre is the mean energy of the middle 80% of its filled states, over all its element's atoms, and its marks are the means around their 10% and 90% points. Its count includes its share of the bonds, so a formally empty shell has one too.", "What a shell has below the lowest energy that is counted, as in the 2s bands of N, O and F, is left out, so its count can be short.", "Energies are from the valence-band top, and states are counted down to −12 eV, or −17 for Sb 5s. A shell may have gaps between its marks, so its centre is a mean and needn't be a level. Weight in a distant band can pull a mark far out, and the centre too.", "The shares of the highest filled and the lowest empty state are means over any states that are degenerate with them. Those within 0.3 eV can differ, since a flatter band nearby can outweigh that state.", "The rest of the states lies in shells that aren't named, such as most elements' outer s, or in no orbital, as between the atoms. Most metals' empty p shells aren't projected on, so their neighbours' counts and shares take in part of that weight.", "The d shell of Ac is wide enough to take in part of the neighbours' states, so its weight in the filled states can be too high.", "The f shell of Ac is empty in the free atom, so its count is mixed in from other states, and its weight in the filled states depends much on the projection.", "These states are calculated without spin–orbit coupling, which would split Sb 5p."], "caution": "The crystal's structure or ground state is in some doubt; see the notes after the results.", "structure": {"origin_choice": 2, "cell": {"a": 4.066, "c": 13.899}, "sites": [["Ac", "2c", 0.25, 0.25, 0.0972], ["Sb", "2c", 0.25, 0.25, 0.6279], ["O", "2a", 0.75, 0.25, 0], ["S", "2c", 0.25, 0.25, 0.383], ["S", "2c", 0.25, 0.25, 0.7988]], "relaxed_in": "r²SCAN+rVV10", "starting_structure": "a calculated one from the Alexandria database"}, "values": {"filled_shells": {"Ac 6d": {"electrons_per_atom": 1.2, "centre_eV": -2.7, "lower_mark_eV": -4.3, "upper_mark_eV": -1.7}, "Ac 5f": {"electrons_per_atom": 0.4, "centre_eV": -2.05, "lower_mark_eV": -4.3, "upper_mark_eV": -1.0}, "Sb 5s": {"electrons_per_atom": 1.9, "centre_eV": -8.57, "lower_mark_eV": -13.3, "upper_mark_eV": -1.9}, "Sb 5p": {"electrons_per_atom": 2.0, "centre_eV": -3.59, "lower_mark_eV": -5.2, "upper_mark_eV": -1.6}, "O 2p": {"electrons_per_atom": 4.6, "centre_eV": -2.09, "lower_mark_eV": -3.1, "upper_mark_eV": -1.1}, "S 3p": {"electrons_per_atom": 4.6, "centre_eV": -2.43, "lower_mark_eV": -5.0, "upper_mark_eV": -0.9}}, "shares_within_0.3_eV_of_the_valence_band_top_percent": {"S 3p": 61, "Sb 5s": 17, "Sb 5p": 15, "Ac 5f": 1, "O 2p": 1, "Ac 6d": 1, "the rest": 4}, "shares_within_0.3_eV_of_the_conduction_band_bottom_percent": {"Sb 5p": 65, "S 3p": 15, "O 2p": 2, "Sb 5s": 1, "Ac 6d": 1, "Ac 5f": 1, "the rest": 15}, "shares_of_the_highest_filled_state_percent": {"S 3p": 67, "Sb 5s": 22, "Sb 5p": 7, "Ac 5f": 1, "O 2p": 1, "the rest": 2}, "shares_of_the_lowest_empty_state_percent": {"Sb 5p": 66, "S 3p": 9, "O 2p": 3, "Ac 5f": 1, "Ac 6d": 1, "the rest": 19}}, "ground_state": {"method": "r²SCAN+rVV10", "program": "our DFT code", "energy_above_hull_meV_per_atom": 16, "magnetic_order": "none"}, "notes_on_the_results": {"notes": ["The remaining notes are on the crystal's structure and ground state.", "In r²SCAN+rVV10, a gap as narrow as this crystal's is often half the real one, or less."]}, "run_times": {"this_property": ["Our DFT code, r²SCAN+rVV10 single point with density of states (10 atoms, 147 k-points, 784-point k-mesh for the density of states): 18 s on 16 vCPUs (Intel Xeon)."]}}